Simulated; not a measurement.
{"formula": "SrCeF6", "space_group": "Fm-3m", "property": "band gap", "method": {"name": "HSE06, without phonons or spin–orbit coupling, but for the values that name the coupling", "program": "dft", "known_error": "In our three tests on gaps that end in an empty f level, HSE06 without spin–orbit coupling lay 0 to 1.1 eV above the measured optical gap."}, "notes": ["The change that spin–orbit coupling makes to the gap is from HSE06 made self-consistent with it.", "Coordinates of k are in the reciprocal axes of the conventional cell."], "caution": "The crystal's structure or ground state is in some doubt; see the notes after the results.", "structure": {"cell": {"a": 9.167}, "sites": [["Sr", "4a", 0, 0, 0], ["Ce", "4b", 0.5, 0.5, 0.5], ["F", "24e", 0.2636, 0, 0]], "relaxed_in": "r²SCAN", "starting_structure": "a calculated one from the Alexandria database"}, "values": {"band_gap_eV": 5.58, "gap_type": "direct", "valence_top_at": "W", "conduction_bottom_at": "W", "least_direct_gap_eV": 5.58, "band_gap_with_spin_orbit_eV": 5.41, "valence_top_with_spin_orbit_at": "near k = (0.83, 0, 0)", "conduction_bottom_with_spin_orbit_at": "near k = (0.83, 0, 0)", "least_direct_gap_with_spin_orbit_eV": 5.41}, "ground_state": {"method": "r²SCAN", "program": "dft", "energy_above_hull_meV_per_atom": 97, "band_gap_eV": 3.6, "magnetic_order": "none"}, "notes_on_the_results": {"notes": ["The conduction bands are as low at Γ, to within 0.01 eV.", "The remaining notes are on the crystal's structure and ground state.", "The crystal lies 97 meV per atom above another structure of this formula, one from our own calculations in space group P2_1/m."]}, "run_times": {"this_property": ["HSE06 single point with band energies (8 atoms, 3×3×3 k-mesh, bands at 4 k-points): 23 s on 16 vCPUs (AMD EPYC).", "r²SCAN+SOC single point with band energies (8 atoms, 3×3×3 k-mesh, with a search for the band edges over many further k-points): 6 s on 16 vCPUs (AMD EPYC).", "HSE06+SOC single point with band energies (8 atoms, 3×3×3 k-mesh, bands at 2 k-points): 55 s on 16 vCPUs (AMD EPYC).", "Together these used 22 vCPU-minutes."]}}